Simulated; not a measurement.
{"formula": "Y8P3NSe3", "space_group": "R-3m", "property": "relaxed structure and formation energy", "method": {"name": "r²SCAN", "program": "dft", "known_error": "On compounds other than oxides and halides in our tests, it missed measured formation enthalpies by 0.06 eV per atom and volumes by 1.6% on average. Its competing phases and elements may have used any of our builds. Put on one zero, their energies agreed within 0.13 meV per atom in nine of ten, but about one magnetic run in fifty ended in another state."}, "notes": ["A learned potential took the relaxation's first steps, and DFT finished it. No distortion of lower symmetry was looked for, except any that an order of spins or orbitals brings, so the crystal may be unstable against one.", "The hull is built from a list of measured and predicted phases of these elements, in the same method. Most of those were relaxed by a learned potential and then loosely by DFT, which in a few left the potential's cell as it was.", "In our tests the cohesive energies of 22 transition metals missed by 0.4 eV per atom on average, and a compound carries its elements' errors in proportion.", "The states at the Fermi level are averaged over about 0.1 eV.", "A label such as Y1 counts that element's sites, in the structure's order.", "Our list of phases has no other structure of this formula, so none was compared."], "values": {"formation_energy_eV_per_atom": -1.797, "energy_above_hull_meV_per_atom": 103, "cohesive_energy_eV_per_atom": 5.5, "band_gap_eV": 0.0, "states_at_fermi_level_per_eV_per_atom": 0.5, "unenhanced_sommerfeld_coefficient_mJ_per_K2_per_mol_of_atoms": 1.18, "density_g_per_cm3": 4.93, "volume_Å3_per_atom": 23.7, "magnetic_order": "none", "dimensions_of_bonding": 3, "is_polar": false, "nearest_neighbours_Å": {"Y–N": 2.54, "Y–P": 2.73, "Y–Se": 2.89}, "neighbours": {"Y1": "3 P at 2.73 Å and 3 Se at 2.90 Å [YP₃Se₃ octahedron, angles 86 to 92°]", "Y2": "1 N at 2.54 Å, 2 P at 2.76 Å, 2 Se at 2.89 Å and 4 Y (2 at 3.54 and 2 at 3.65 Å) [YNP₂Se₂ square pyramid]", "P": "6 Y (2 at 2.73 and 4 at 2.76 Å)", "N": "6 Y at 2.54 Å", "Se": "6 Y (4 at 2.89 and 2 at 2.90 Å)"}, "lowest_mixture_of_other_formulas": [{"formula": "Y2PSe", "space_group": "R-3m", "share_of_atoms": 0.8, "formation_energy_eV_per_atom": -2.048, "structure_is_by_analogy": true}, {"formula": "YN", "space_group": "Fm-3m", "share_of_atoms": 0.133, "formation_energy_eV_per_atom": -1.959, "structure_is_from": "the Materials Project"}, {"formula": "Y", "share_of_atoms": 0.067}], "energy_above_that_mixture_meV_per_atom": 103}, "structure": {"cell": {"a": 7.884, "c": 19.813}, "sites": [["Y", "6c", 0, 0, 0.2429], ["Y", "18h", 0.1545, 0.8455, 0.5716], ["P", "9d", 0.5, 0, 0.5], ["N", "3b", 0, 0, 0.5], ["Se", "9e", 0.5, 0, 0]], "relaxed_in": "r²SCAN", "before_relaxation": {"source": "a calculated one from the Alexandria database", "space_group": "R-3m", "cell": {"a": 7.899, "c": 19.912}, "sites": [["Y", "6c", 0, 0, 0.2425], ["Y", "18h", 0.1538, 0.8462, 0.5711], ["P", "9d", 0.5, 0, 0.5], ["N", "3b", 0, 0, 0.5], ["Se", "9e", 0.5, 0, 0]]}}, "notes_on_the_results": {"notes": ["Through its 3 P and 3 Se, Y1 shares edges with 12 Y, and corners with 6 Y (Y–P/Se–Y 180°). Through its 2 P, 1 N and 2 Se, Y2 shares edges with 8 Y, and corners with 9 Y (Y–P/Se/N–Y 100 to 180°).", "The formation energy is relative to hcp Y (ferromagnetic in r²SCAN, unlike the real metal; the moments lower that metal by about 40 meV per Y atom), black P (measured enthalpies usually start from red P or else from white P, which lies higher), N₂ molecules and trigonal Se.", "No lower state came from starting with parallel or opposed spins."]}, "run_times": {"relaxation_and_ground_state": ["The learned potential PET-MAD, first guess at the structure, which DFT may not use (15 atoms): 18 s on 4 vCPUs (Intel Xeon).", "r²SCAN single point, 6 runs (15 atoms): from 15 s (98 k-points, light settings) to 64 s (98 k-points, spin-polarised, light settings) on 4 vCPUs (Intel Xeon), summing to 4.0 min.", "r²SCAN single point, 5 runs: from 11 s (30 atoms, 49 k-points, spin-polarised, light settings) to 24 s (15 atoms, 98 k-points, spin-polarised, light settings) on 16 vCPUs, summing to 77 s.", "r²SCAN relaxation (15 atoms, 5×5×5 k-mesh, 4 steps): 9 s on 16 vCPUs (AMD EPYC).", "r²SCAN single point with band energies (15 atoms, 5×5×5 k-mesh, bands at 90 k-points): 10 s on 16 vCPUs (AMD EPYC).", "Together these used 43 vCPU-minutes."]}}